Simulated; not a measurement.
{"formula": "Cr4RhIr", "space_group": "F-43m", "property": "Mössbauer parameters", "of": {"nucleus": "193Ir"}, "method": {"name": "r²SCAN", "program": "dft", "known_error": "In our tests its isomer shifts missed 7 measured ones by 0.12 mm/s on average, of a range of 2.5, but none was in an alloy."}, "notes": ["The parameters are for atoms at rest. They are calculated with harder PAW data than usual. Velocities are for the γ ray of 73 keV.", "The isomer shift is against Ir metal, from the density at the nucleus by a straight line that is fitted to the measured shifts of 7 sites. So few sites make the known error itself unsure, and five of them are complex ions, which we calculated in salts of our own choice.", "The values leave out spin–orbit coupling.", "The remaining notes are on the crystal's structure and ground state.", "r²SCAN puts the magnetic metals Cr, Fe and Co too low in energy beside many of their compounds, so one that has been made can seem unstable, most of all where that element is among its competing phases."], "structure": {"cell": {"a": 6.629}, "sites": [["Cr", "16e", 0.6271, 0.6271, 0.6271], ["Rh", "4a", 0, 0, 0], ["Ir", "4c", 0.25, 0.25, 0.25]], "relaxed_in": "r²SCAN", "starting_structure": "a calculated one from the Alexandria database"}, "values": {"sites": {"Ir": {"isomer_shift_mm_per_s": 0.56, "quadrupole_splitting_mm_per_s": 0}}}, "ground_state": {"method": "r²SCAN", "program": "dft", "energy_above_hull_meV_per_atom": 219, "magnetic_order": "none"}, "notes_on_the_results": {"notes": ["By Löwdin's projections, Ir's d orbitals hold 7.89 electrons. These counts move charge from anions to cations, so they compare only between sites with like neighbours, and to about 0.03 electron."]}, "run_times": {"this_property": ["r²SCAN single point with electric field gradients, 2 runs (6 atoms, 800 eV cutoff): 31 s (14×14×14 k-mesh) and 52 s (5,488 k-points) on 4 vCPUs (AMD EPYC).", "r²SCAN single point (6 atoms, 11×11×11 k-mesh): 10 s on 4 vCPUs (AMD EPYC).", "Together these used 6.2 vCPU-minutes."]}}